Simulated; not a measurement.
{"formula": "AgBiCuF6", "space_group": "C2/c", "property": "surface energy and band edges", "of": {"face": "(0 0 1)", "termination": "half a plane of Ag, with 3 F at 1.23 Å beneath it as cut"}, "method": {"name": "r²SCAN on a slab", "program": "dft"}, "notes": ["The cut leaves half of one plane on each side, and a face that ends in a whole plane can have very different values.", "The cut breaks 10.1 Ag–F (2.37 to 2.52 Å) bonds per nm², for the two new faces together.", "The slab is bare and stoichiometric. A learned potential (PET-OMat) chose its cut and starting positions, from which r²SCAN relaxed it, with its middle held.", "The values leave out spin–orbit coupling.", "The remaining notes are on the crystal's structure and ground state.", "r²SCAN can choose the wrong magnetic order, or give one to a crystal that really has none."], "caution": "Some of these results are doubtful; see the notes after them.", "structure": {"cell": {"a": 5.867, "b": 10.082, "c": 9.24, "beta": 90.65}, "sites": [["Ag", "4a", 0, 0, 0], ["Bi", "4e", 0, 0.333, 0.25], ["Cu", "4e", 0, 0.6687, 0.25], ["F", "8f", 0.1366, 0.4955, 0.6344], ["F", "8f", 0.1603, 0.181, 0.6299], ["F", "8f", 0.234, 0.1703, 0.1347]], "relaxed_in": "r²SCAN", "starting_structure": "a calculated one from the Alexandria database", "slab": {"atoms": 108, "thickness_A": 27.7, "surface_cell": {"a": 5.87, "b": 10.08, "gamma": 90.0}}}, "values": {"surface_energy_J_per_m2": null, "ionisation_energy_eV": null, "electron_affinity_eV": null}, "ground_state": {"method": "r²SCAN", "program": "dft", "energy_above_hull_meV_per_atom": 105, "magnetic_order": "antiferromagnetic"}, "notes_on_the_results": {"notes": ["More than 3.5 Å below the face, neighbouring atoms move 1.1 Å against each other as the slab relaxes, so it may no longer be a piece of this crystal. The relaxed slab lies lower in energy than the crystal. So its figures are unreliable, and none is given as a value.", "The remaining notes are on the crystal's structure and ground state.", "The crystal's relaxation began in space group P-31c with 18 atoms in the primitive cell, and didn't keep that symmetry.", "Without a U, the gap in r²SCAN of a compound with moments on an open d shell can be several times too narrow."], "on_the_method": {"known_error": "None applies, since it gives no value."}}, "run_times": {"this_property": ["The learned potential PET-OMat, first guess at the structure, which DFT may not use (18 atoms): 12 s on 4 vCPUs (AMD EPYC).", "The learned potential PET-OMat, screening and relaxations of candidate slabs, 4 runs: from 2.4 min (at most 96 atoms, 1 face) to 10 min (at most 96 atoms, 13 faces) on 16 vCPUs, summing to 21 min.", "r²SCAN relaxation in a fixed cell, 6 runs (spin-polarised, cell with vacuum): from 3.5 min (72 atoms, 6 k-points, 7 steps) to 22 min (108 atoms, 12 k-points, 13 steps) on 16 vCPUs, summing to 61 min.", "r²SCAN single point, 9 runs (spin-polarised): from 22 s (18 atoms, 150 k-points) to 9.6 min (108 atoms, 15 k-points, cell with vacuum) on 16 vCPUs, summing to 43 min.", "r²SCAN single point with band energies, 3 runs (108 atoms, 15 k-points, bands at 22 k-points, spin-polarised, cell with vacuum): 13 to 16 min each on 16 vCPUs (Intel Xeon), summing to 43 min.", "r²SCAN single point with band energies (18 atoms, 24 k-points, bands at 1 k-point, spin-polarised): 49 s on 4 vCPUs (Intel Xeon).", "HSE06 single point with band energies (18 atoms, 24 k-points, bands at 3 k-points, spin-polarised): 85 s on 16 vCPUs (Intel Xeon).", "Together these used 45 vCPU-hours.", "These runs were for 3 cuts of its faces together."]}}